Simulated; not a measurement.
{"formula": "Ba3ZnNp2O9", "space_group": "P-3m1", "property": "effective masses", "method": {"name": "r²SCAN without spin–orbit coupling or phonons, as the bare bands' conductivity masses, averaged over each edge's carriers at 300 K", "program": "The DFT code and BoltzTraP2 26.3.1"}, "notes": ["A carrier's mass is the harmonic mean over directions.", "The distance to the next band is the least at one k-point, among the states within 0.1 eV of the edge.", "The masses are averaged over magnetic domains.", "The moments are held in their order, which a real crystal may have lost at 300 K. Another order, even of nearly the same energy, can halve or double a heavy mass.", "In reality an actinide's 5f bands are much changed by spin–orbit coupling and by correlation, which are left out, so the figures for any edge that is made of them are only a rough guide.", "The remaining notes are on the crystal's structure and ground state.", "A partly filled 5f shell has several states in r²SCAN, and a calculation can end in one that is up to 0.1 eV per atom above the lowest, with another gap and another ranking of the magnetic orders.", "The ground state's moments on neptunium are the spins alone, without the orbital moments that spin–orbit coupling brings. The real moments on neptunium, and their order, may be quite different, or they may vanish.", "r²SCAN puts the filled 5f levels of neptunium too high and the empty ones too low, so the real gap may be much wider than r²SCAN's, as it was by 1.5 to 2 eV in our tests of three dioxides.", "With spin–orbit coupling a gap in r²SCAN is usually too narrow, so it needn't be nearer the real one than the gap without.", "r²SCAN can choose the wrong magnetic order, or give one to a crystal that really has none."], "caution": "Some of these results are doubtful; see the notes after them.", "values": {"electron_mass_mₑ": 4.1, "electron_masses_by_direction_mₑ": {"in the ab plane": 3.1, "along c": 12}, "electron_density_of_states_mass_mₑ": 4.7, "effective_density_of_conduction_states_at_300_K_per_cm3": 2.5e+20, "distance_to_the_next_conduction_band_of_its_spin_eV": 0.07, "hole_mass_mₑ": 5.5, "hole_masses_by_direction_mₑ": {"in the ab plane": 4.1, "along c": 18}, "hole_density_of_states_mass_mₑ": 6.5, "effective_density_of_valence_states_at_300_K_per_cm3": 4.2e+20, "distance_to_the_next_valence_band_of_its_spin_eV": 0.24}, "structure": {"cell": {"a": 6.014, "c": 7.414}, "sites": [["Ba", "1a", 0, 0, 0], ["Ba", "2d", "1/3", "2/3", 0.3477], ["Zn", "1b", 0, 0, 0.5], ["Np", "2d", "1/3", "2/3", 0.8228], ["O", "3e", 0.5, 0, 0], ["O", "6i", 0.1672, 0.8328, 0.6663]], "relaxed_in": "r²SCAN", "starting_structure": "a calculated one from the Alexandria database"}, "ground_state": {"method": "r²SCAN", "program": "dft", "energy_above_hull_meV_per_atom": 37, "magnetic_order": "antiferromagnetic"}, "notes_on_the_results": {"notes": ["The gap of these bands, 0.69 eV, is well under HSE06's, 2.63, so their edges may be other states than the real ones, or have other shapes.", "The magnetic cell is twice as large as the crystal's primitive cell. That folds the bands, so the next band can be the same one, brought from another wavevector.", "The remaining notes are on the crystal's structure and ground state.", "In its magnetic order, a distortion strains the crystal by up to 0.6% and shifts atoms by up to 0.02 Å, which is averaged out in the structure that is given."], "on_the_method": {"known_error": "We have no test on magnets or on bands as narrow as its electrons' and holes', whose masses depend strongly on the functional, and whose real carriers often hop as small polarons."}}, "run_times": {"this_property": ["r²SCAN single point with band energies, 6 runs (30 atoms, 80 k-points, spin-polarised): from 2.1 min (bands at 1 k-point) to 12 min (bands at 320 k-points) on 16 vCPUs (Intel Xeon), summing to 37 min.", "BoltzTraP2, band interpolation and Boltzmann transport (30 atoms, 16 bands, 371 irreducible k-points): 6 s on 4 vCPUs (Intel Xeon).", "Together these used 9.9 vCPU-hours."]}}